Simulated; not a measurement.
{"formula": "La2AgAl6Si4", "space_group": "R-3m", "property": "relaxed structure and formation energy", "method": {"name": "r²SCAN", "program": "dft", "known_error": "On alloys and other crystals with few anions or none in our tests, it missed measured formation enthalpies by 0.05 eV per atom and volumes by 1.5% on average. Its competing phases and elements may have used any of our builds. Put on one zero, their energies agreed within 0.13 meV per atom in nine of ten, but about one magnetic run in fifty ended in another state."}, "notes": ["The hull is built from a list of measured and predicted phases of these elements, in the same method. Most of those were relaxed by a learned potential and then loosely by DFT, which in a few left the potential's cell as it was.", "In our tests the cohesive energies of 22 transition metals missed by 0.4 eV per atom on average, and a compound carries its elements' errors in proportion.", "The states at the Fermi level are averaged over about 0.1 eV.", "A label such as Al1 counts that element's sites, in the structure's order.", "The formation energy is relative to double hcp La, fcc Ag, fcc Al and diamond Si.", "Our list of phases has no other structure of this formula, so none was compared."], "values": {"formation_energy_eV_per_atom": -0.358, "energy_above_hull_meV_per_atom": 12, "cohesive_energy_eV_per_atom": 4.28, "band_gap_eV": 0.0, "states_at_fermi_level_per_eV_per_atom": 0.27, "unenhanced_sommerfeld_coefficient_mJ_per_K2_per_mol_of_atoms": 0.63, "density_g_per_cm3": 4.01, "volume_Å3_per_atom": 21.01, "magnetic_order": "none", "dimensions_of_bonding": 3, "is_polar": false, "nearest_neighbours_Å": {"Al–Si": 2.52, "Ag–Al": 2.57, "La–Si": 3.1}, "neighbours": {"La": "6 Si (3 at 3.10 and 3 at 3.12 Å) and 6 Al (3 at 3.55 and 3 at 3.63 Å)", "Ag": "8 Al (6 at 2.57 and 2 at 2.63 Å) [cube]", "Al1": "3 Si at 2.56 Å, 1 Ag at 2.63 Å, 3 Al at 3.03 Å and 3 La at 3.63 Å", "Al2": "4 Si (3 at 2.52 and 1 at 2.53 Å), 3 Al at 3.08 Å and 3 La at 3.55 Å", "Al3": "1 Si at 2.57 Å, 3 Ag at 2.57 Å and 6 Al (3 at 2.94 and 3 at 3.03 Å)", "Si1": "4 Al (3 at 2.52 and 1 at 2.53 Å) and 3 La at 3.12 Å", "Si2": "4 Al (3 at 2.56 and 1 at 2.57 Å) and 3 La at 3.10 Å"}, "lowest_mixture_of_other_formulas": [{"formula": "LaAl2Si2", "space_group": "P-3m1", "share_of_atoms": 0.577, "formation_energy_eV_per_atom": -0.459, "structure_is_from": "the Materials Project"}, {"formula": "LaAg2Al4Si", "space_group": "P4/nmm", "share_of_atoms": 0.308, "formation_energy_eV_per_atom": -0.341, "structure_is_by_analogy": true}, {"formula": "Al", "share_of_atoms": 0.077}, {"formula": "Si", "share_of_atoms": 0.038}], "energy_above_that_mixture_meV_per_atom": 12}, "structure": {"cell": {"a": 4.224, "c": 53.01}, "sites": [["La", "6c", 0, 0, 0.4335], ["Ag", "3a", 0, 0, 0], ["Al", "6c", 0, 0, 0.0495], ["Al", "6c", 0, 0, 0.1844], ["Al", "6c", 0, 0, 0.3178], ["Si", "6c", 0, 0, 0.1367], ["Si", "6c", 0, 0, 0.2694]], "relaxed_in": "r²SCAN", "before_relaxation": {"source": "a guess, made by putting other elements into a structure that a learned potential had relaxed, and scaling its cell", "space_group": "R-3m", "cell": {"a": 4.312, "c": 51.243}, "sites": [["La", "6c", 0, 0, 0.4344], ["Ag", "3a", 0, 0, 0], ["Al", "6c", 0, 0, 0.0529], ["Al", "6c", 0, 0, 0.1855], ["Al", "6c", 0, 0, 0.3167], ["Si", "6c", 0, 0, 0.1353], ["Si", "6c", 0, 0, 0.2664]]}}, "notes_on_the_results": {"notes": ["DFT reaches this structure both by itself and after a learned potential has taken the relaxation's first steps. No distortion of lower symmetry was looked for, except any that an order of spins or orbitals brings, so the crystal may be unstable against one.", "No lower state came from starting with parallel or opposed spins."]}, "run_times": {"relaxation_and_ground_state": ["The learned potential PET-MAD, first guess at the structure, which DFT may not use (13 atoms): 14 s on 4 vCPUs (AMD EPYC).", "r²SCAN single point, 9 runs (13 atoms): from 10 s (169 k-points, light settings) to 18 s (169 k-points, spin-polarised, light settings) on 4 vCPUs (AMD EPYC), summing to 2.2 min.", "r²SCAN single point, 4 runs (26 atoms, spin-polarised, light settings): from 14 s to 20 s (both of those: 100 k-points) on 16 vCPUs (AMD EPYC), summing to 73 s.", "r²SCAN relaxation, 2 runs (13 atoms): 10 s (169 k-points, 5 steps) and 10 s (361 k-points, 4 steps) on 16 vCPUs (AMD EPYC).", "r²SCAN relaxation (13 atoms, 64 k-points, 5 steps): 13 s on 4 vCPUs (AMD EPYC).", "r²SCAN single point with band energies (13 atoms, 196 k-points, bands at 111 k-points): 10 s on 16 vCPUs (AMD EPYC).", "Together these used 38 vCPU-minutes."]}}